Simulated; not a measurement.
{"property": "binding of a point defect to a dislocation", "host": "InP", "host_structure": "zinc-blende", "dislocation": "30° Shockley partial", "burgers_vector": "1/6⟨112⟩, 2.41 Å long", "line": "⟨110⟩", "glide_plane": "{111}", "core": "In core", "form": "glide set, with its core atoms paired along the line", "defect": "Si in place of In", "series": ["Substitutes for In, and its vacancy, at the 30° Shockley partial (In core) in InP, by defect", "Si in place of In at the dislocations of InP, by dislocation"], "definition": "The defect's energy in the perfect crystal less that at its best place found at the core, each over the same cell without it, so that a positive value means attraction. The defect is defined by the atoms added and removed, and may take any shape. The main value has the Fermi level 65% of the way up each method's own gap, which is about as near to the middle as the clean cores stay neutral in HSE06, and on each side the charge that HSE06 makes stable there, among those found. The cores' own bands keep their filling.", "cell": "A periodic cell of 576 atoms, 16.7 Å long along the line, has two straight dislocations of opposite sign, joined by a ribbon of intrinsic stacking fault. Each lies 20 Å from the nearest other, and the cell was strained to cancel its mean stress, except along the line. The two cores are chemically unlike, and can carry opposite charges, which shifts each one's electrostatic potential. One dislocation takes the defect.", "method": "Plane-wave PAW DFT in our DFT code, at 0 K, with no vibrations or spin–orbit coupling. Every run has a cutoff of 330 eV (the middle of its fade, and below the program's default for many elements) and Gaussian smearing of 0.01 eV. r²SCAN relaxed the structures, at its own lattice. The values in HSE06 and a dielectric-dependent r²SCAN hybrid (10.3% exact exchange, which is 1/ε∞ in r²SCAN) are single points on those. Each supercell's energy follows our DFT code's search for lower electronic states, magnetic ones included. The reference is a perfect supercell of 576 atoms with the same length along the line. Forces are under 0.02 eV/Å, at the k-point (¼, ¼, ¼). Charged cells have Kumagai and Oba's correction, with r²SCAN's static permittivity (a mean of 12.7), and the two cells are aligned by the potential at the atoms farthest from the cores. A charge counts only where our own test finds its carriers bound to the defect, and not spread through the cell or along a core. A carrier that only a hybrid's own relaxation would trap is missed.", "search": "At the core the learned potential PET-MAD made 62 relaxations, from unlike sites and from random leaps. At each charge of the main search another learned potential relaxed 42 starts. DFT relaxed 15 structures: the lowest of those and some sites picked for their strain or bonding, and at other charges its own lowest and some with a bond opened. The perfect crystal was searched likewise, with 5 in DFT.", "known_errors": "This kind of calculation missed its small check against measurements. In Si, r²SCAN binds neutral O 44% and neutral B 90% more strongly than measured, and neutral Au 53% more weakly, though measurements average over sites. A weaker check of sites, mostly against images of nitride alloys, passed with 9 of 10: in eight cases in GaN, AlN and diamond (four from one experiment) r²SCAN puts the solute on the observed side of the core, as its size alone would, and in GaN it picks the dislocation that gathers more Al, but not the one that gathers more Mg. Binding energies in other hosts, and the charge levels, are unchecked. In 15 repeats, a cell with 1.8 times the atoms changed r²SCAN's binding by 0.025 eV (3%) on average, and by up to 0.08 eV (20%) for a charged dopant in GaAs. In 5, a longer line changed it by 0.016 eV (1%) on average. In 29 random cases, two searches from different seeds, one twice as wide and neither with exchanges of atoms, gave main values within 0.05 eV in 25. For a vacancy and an interstitial in SiC they differed by 0.6 and 0.7 eV (19 and 66%). In 6 cases the energy at some charge differed by over 0.1 eV, so the other charges and the levels are less sure. On 67 bindings in 14 semiconductors, r²SCAN in VASP differed by 0.024 eV (2%) on average, and at most by 0.18 eV (43%), for Cu in InP. That leaves out five in which VASP ended in another spin state, and those in which it gave no value. In 58 tests of r²SCAN, PBEsol and RPBE on small cells, these settings gave forces within 0.5% of those at 600 eV with the default cores.", "doubts": ["A charged defect's binding here includes the electrostatic potential of a charged line, which depends on the distance to the other core, and in a real crystal on its screening."], "charge": {"at_the_core": 1, "in_the_perfect_crystal": 1}, "binding_energy_eV": {"r²SCAN": 0.71, "HSE06": 0.74, "dielectric-dependent r²SCAN hybrid": 0.74}, "agreement": "All find attraction. They span 0.03 eV, or 4% of their mean size.", "by_charge": {"+3": {"r²SCAN at the core": "3 P + 1 In at 2.28–2.73 Å, 0.0 μB, but not stable while the clean core is neutral, so the core itself may hold these carriers", "r²SCAN in the perfect crystal": "not calculated"}, "+2": {"r²SCAN at the core": "3 P + 1 In at 2.28–2.73 Å, 1.0 μB, but not stable while the clean core is neutral, so the core itself may hold these carriers", "r²SCAN in the perfect crystal": "not calculated"}, "+1": {"r²SCAN at the core": "3 P + 1 In at 2.28–2.72 Å, 0.0 μB", "r²SCAN in the perfect crystal": "4 P at 2.31 Å, 0.0 μB", "binding_eV": {"r²SCAN": 0.71, "HSE06": 0.74}}, "0": {"r²SCAN at the core": "leaves electrons in a band", "r²SCAN in the perfect crystal": "leaves electrons in a band"}, "−1": {"r²SCAN at the core": "leaves electrons in a band", "r²SCAN in the perfect crystal": "3 P at 2.32–2.33 Å, 0.0 μB, and metastable, as freeing carriers to a band gains 1.62 eV"}}, "charge_levels": {"about": "Transitions between the charges that count, in eV above the perfect crystal's valence edge, so with no shallow, hydrogen-like ones. HSE06 has only the charges that r²SCAN makes stable in or near its gap, at the core or in the crystal. The core's are given only within the window in which the clean core stays neutral, as judged by the clean array's bands and by opening a bond to trap two carriers.", "r²SCAN": {"crystal's_gap": 1.03, "in_the_perfect_crystal": "none found", "window": [0.56, 1.01], "at_the_core": "none found", "binding_eV_with_the_Fermi_level_at_the_window's_ends": [0.71, 0.71]}, "HSE06": {"crystal's_gap": 1.36, "in_the_perfect_crystal": "none found", "window": [0.83, 1.33], "at_the_core": "none found", "binding_eV_with_the_Fermi_level_at_the_window's_ends": [0.74, 0.74]}}, "by_place": {"about": "r²SCAN's binding at each unlike place that it relaxed, with the charge +1 there and in the perfect crystal.", "columns": ["x from the core's middle (Å)", "y", "the clean site's volume (% over the crystal's)", "nearest atoms", "binding (eV)"], "rows": [[0.1, 0.8, 5.0, "3 P + 1 In at 2.28–2.72 Å", 0.71], [0.1, 0.8, 4.2, "3 P + 1 In at 2.28–2.73 Å", 0.68], [-1.1, 4.1, -4.1, "4 P at 2.28–2.31 Å", 0.53], [-10.2, -9.7, 0.1, "4 P at 2.31–2.32 Å", 0.0, "between the dislocations"], [0.1, 0.8, 5.0, "3 P + 1 In at 2.29–2.73 Å", -0.55], [0.1, 0.8, 4.2, "3 P + 1 In at 2.29–2.73 Å", -0.56]]}, "structures_in_r²SCAN": {"about": "Of the main states. Atoms are given in Å from the guest, with z along the line, and at the core y normal to {111}. The crystal's nearest neighbours are 2.56 Å apart. A Löwdin charge depends on its basis, and suits only a comparison of the two places.", "clean_core": {"period_ang": 8.35, "in_8.35_ang_of_line": {"rings_of_3_4_5_or_7_atoms": {"5": 3}, "atoms_without_their_four_usual_neighbours": {"In bonded to 1 In and 3 P": 2}}, "shortest_and_longest_bonds_ang": {"In–P": [2.51, 2.65], "In–In": [2.8, 2.8]}, "least_and_greatest_bond_angle_deg": [89, 128]}, "at_the_core": {"ang_from_the_core's_middle": 0.8, "side": "the extra half-plane's (compressed)", "clean_site's_Voronoi_volume_percent_over_the_crystal's": 5.0, "clean_site's_neighbours": {"In": 1, "P": 3}, "electron's_potential_energy_at_the_clean_site_over_the_far_atoms'_eV": 0.58, "nearest_atoms": "3 P + 1 In at 2.28–2.72 Å", "ang_off_its_site": 0.05, "host_atoms_that_moved_over_0.3_bonds": 0, "Lowdin_charge_e": 0.27, "moment_added_to_the_cell_muB": 0.0, "charge_correction_eV": 0.06, "atoms": ["Si 0.00 0.00 0.00", "P -2.01 -1.01 -0.36", "P -0.02 2.21 -0.61", "P 1.87 -1.00 -0.96", "In 0.09 -0.04 2.72", "In 3.43 -0.30 1.02", "In -1.18 3.26 1.46", "In -3.38 -0.28 1.74", "In 2.39 3.13 -0.80", "In -1.82 -3.60 0.07", "P 2.29 -1.18 3.12", "In -3.28 -0.23 -2.49", "P 0.04 2.38 3.49", "In 1.81 -3.61 -1.47", "In -1.15 3.12 -2.74", "P 3.58 2.27 1.25", "P -2.03 -1.08 3.78", "P -3.52 2.28 1.61", "In 3.29 -0.23 -3.07"]}, "in_the_perfect_crystal": {"nearest_atoms": "4 P at 2.31 Å", "ang_off_its_site": 0.0, "host_atoms_that_moved_over_0.3_bonds": 0, "Lowdin_charge_e": 0.48, "moment_added_to_the_cell_muB": 0.0, "charge_correction_eV": 0.06, "atoms": ["Si 0.00 0.00 0.00", "P -2.17 -0.77 0.00", "P 0.00 2.31 0.00", "P 1.09 -0.77 -1.89", "P 1.09 -0.77 1.89", "In -1.20 3.35 2.09", "In -3.56 0.02 -2.09", "In 1.18 -3.39 -2.04", "In -1.20 3.35 -2.09", "In -3.56 0.02 2.09", "In 3.58 0.02 2.04", "In 1.18 -3.39 2.04", "In 3.58 0.02 -2.04", "In 2.41 3.35 0.00", "In -2.35 -3.39 0.00", "In -0.03 0.02 -4.14", "In -0.03 0.02 4.14"]}}, "run_times": ["r²SCAN relaxation of the host alone in the dipole's cell, with a search for lower electronic states, in our DFT code (576 atoms): 53 s on one H100.", "a search of a defect's sites and shapes, with the learned potential PET-MAD, 2 runs (576 atoms): 142 to 198 s each on 16 vCPUs (Intel Xeon).", "r²SCAN relaxation of the defect in the dipole's cell, with a search for lower electronic states, in our DFT code, 15 runs (576 atoms): 47 to 160 s each on one H100.", "relaxations with a learned potential, and not DFT, 8 runs (576 atoms): 4 to 9 s each on one shared H100.", "r²SCAN relaxation of the host after the guest has left, in the dipole's cell, with a search for lower electronic states, in our DFT code (576 atoms): 76 s on one H100.", "HSE06 single point of the defect in the dipole's cell, with a search for lower electronic states, in our DFT code, 3 runs (576 atoms): 112 to 118 s each on one H100.", "HSE06 single point of the host alone in the dipole's cell, with a search for lower electronic states, in our DFT code (576 atoms): 116 s on one H100.", "r²SCAN relaxation of carriers that the clean core traps, in the dipole's cell, with a search for lower electronic states, in our DFT code, 2 runs (576 atoms): 49 to 128 s each on one H200.", "HSE06 single point of carriers that the clean core traps, in the dipole's cell, with a search for lower electronic states, in our DFT code (576 atoms): 108 s on one H200.", "dielectric-dependent r²SCAN hybrid single point of the defect in the dipole's cell, with a search for lower electronic states, in our DFT code (576 atoms): 150 s on one H100.", "dielectric-dependent r²SCAN hybrid single point of the host alone in the dipole's cell, with a search for lower electronic states, in our DFT code (576 atoms): 146 s on one H200.", "r²SCAN relaxation of the host alone in the perfect supercell, with a search for lower electronic states, in our DFT code (576 atoms): 46 s on one H100.", "r²SCAN relaxation of the defect in the perfect supercell, with a search for lower electronic states, in our DFT code, 5 runs (576 atoms): 48 to 101 s each on one H100.", "HSE06 single point of the defect in the perfect supercell, with a search for lower electronic states, in our DFT code (576 atoms): 114 s on one H100.", "HSE06 single point of the host alone in the perfect supercell, with a search for lower electronic states, in our DFT code (576 atoms): 111 s on one H200.", "dielectric-dependent r²SCAN hybrid single point of the defect in the perfect supercell, with a search for lower electronic states, in our DFT code (576 atoms): 156 s on one H100.", "dielectric-dependent r²SCAN hybrid single point of the host alone in the perfect supercell, with a search for lower electronic states, in our DFT code (576 atoms): 148 s on one H200."]}